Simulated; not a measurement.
{"formula": "KAg2NpBr8", "space_group": "P-1", "property": "magnetic ground state among collinear orders", "method": {"name": "r²SCAN+U (U = 1 eV on Np)", "program": "dft", "known_error": "Our tests don't give its error for the magnetic order of a compound of Np or Pu, and it can choose the wrong order, or give one to a crystal that really has none."}, "notes": ["The moments are spins alone, and a site's is that within a sphere whose radius is about 0.4 of its atom's shortest bond.", "A label such as Br2 counts that element's sites, in the structure's order.", "The values with spin–orbit coupling rest on a further run, with no atom moved and the spins started along c. All the others leave it out. A small change in an actinide's spin doesn't show that the coupling matters little.", "The moments on neptunium are the spins alone, without the orbital moment, which opposes the spin and is usually as large or larger. The real moments on neptunium, and their order, may be quite different, or they may vanish."], "caution": "Some of these results are doubtful; see the notes after them.", "structure": {"cell": {"a": 6.8, "b": 7.057, "c": 11.125, "alpha": 127.25, "beta": 86.18, "gamma": 103.42}, "sites": [["K", "1a", 0, 0, 0], ["Ag", "2i", 0.4403, 0.29, 0.7995], ["Np", "1b", 0, 0, 0.5], ["Br", "2i", 0.1066, 0.6191, 0.2268], ["Br", "2i", 0.1272, 0.8481, 0.6548], ["Br", "2i", 0.3866, 0.294, 0.562], ["Br", "2i", 0.5091, 0.2217, -0.0022]], "relaxed_in": "r²SCAN+U (U = 1 eV on Np)", "starting_structure": "a calculated one from the Alexandria database"}, "values": {"magnetic_order": "antiferromagnetic", "kind_of_order_is_decided_in_this_method": false, "net_moment_μB_per_formula_unit": 0.0, "site_moments_μB": {"Ag": [0.05, -0.05], "Np": [2.99, -2.99], "Br2": [0.04, -0.04], "Br3": [0.04, -0.04], "Br4": [0.05, -0.05]}, "with_spin_orbit": {"sizes_of_spin_moments_μB": {"Np": 2.84}}, "without_it_on_the_same_k_points": {"sizes_of_spin_moments_μB": {"Np": 2.99}}, "list_of_orders": [{"order": "the ground state's order (spins opposed in all of the Np–Np pairs at 6.80 Å, all at 7.06 Å and all at 8.86 Å)", "energy_meV_per_magnetic_atom": -2.0}, {"order": "spins opposed in none of the Np–Np pairs at 6.80 Å, none at 7.06 Å and all at 8.86 Å", "energy_meV_per_magnetic_atom": -0.8}, {"order": "parallel spins", "energy_meV_per_magnetic_atom": 0}, {"order": "spins opposed in all of the Np–Np pairs at 6.80 Å, none at 7.06 Å and all at 8.86 Å", "energy_meV_per_magnetic_atom": 0.5}]}, "ground_state": {"method": "r²SCAN+U", "program": "dft", "energy_above_hull_meV_per_atom": 33}, "notes_on_the_results": {"notes": ["By their coarse meshes of k-points, the list's energies can be several meV off.", "The crystal's relaxation moved far from the starting structure.", "The magnetic order is undecided, since the lowest states are too close to rank with confidence. One of them has a net moment of 2.9 μB per formula unit, and the values are for another. Spins are opposed in all of the Np–Np pairs at 6.80 Å and in all at 7.06 Å. The spins form alternating (1 −1 0) layers, 4.8 Å apart. With its spins parallel, the net moment is 2.91 μB per formula unit, which counts the spin outside the spheres too.", "This is the lowest state found from 16 collinear starts. The list's distances and energies, per Np, are from rougher runs with fewer k-points, on the structure relaxed from parallel spins. With the full k-points, and relaxed only where that promised a gain, this state lies 2.2 meV per Np below parallel spins. Relaxing this order promised next to no gain, so its structure is the one to which the parallel start relaxed. The list leaves out further states, from +2.8 up.", "The electrons with a U may settle in several states, and this is the lowest that a search found in this cell.", "The crystal comes out as a metal with its U, which suits insulators: a U favours moments, and an order of charges or orbitals that would open a gap can be missed."]}}